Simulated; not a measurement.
{"formula": "NbSe3", "space_group": "P2_1/m", "property": "plasma frequency and Fermi velocity", "method": {"name": "r²SCAN+rVV10", "program": "The DFT code and BoltzTraP2 26.3.1", "known_error": "In our tests on 28 metals, its plasma frequencies missed the measured ones by 13% in the median and were mostly too high, most of all in the magnets Fe and FeSn, at 1.7 and 2.6 times the measured."}, "notes": ["BoltzTraP2 interpolated the bands from 819 irreducible k-points. The sums over the Fermi surface are at 300 K, without spin–orbit coupling. The plasma frequency is Drude's, unscreened. All electrons are taken to have one mean free path λ, which isn't calculated. Correlations that make electrons heavier are left out."], "values": {"plasma_frequency_eV": 1.74, "rms_fermi_velocity_1e5_m_per_s": 3.91, "resistivity_times_mean_free_path_1e-16_ohm_m2": 64.3, "lowest_plasma_frequency_eV": 0.48, "highest_plasma_frequency_eV": 2.84, "resistivity_times_mean_free_path_along_best_axis_1e-16_ohm_m2": 24.5, "resistivity_times_mean_free_path_along_worst_axis_1e-16_ohm_m2": 721}, "measured": ["Measured: plasma energy 1.15 eV (along chain direction)."], "structure": {"cell": {"a": 10.09, "b": 3.494, "c": 15.584, "beta": 108.19}, "sites": [["Nb", "2e", 0.0354, 0.25, 0.3826], ["Nb", "2e", 0.334, 0.25, 0.0391], ["Nb", "2e", 0.3882, 0.25, 0.7066], ["Se", "2e", 0.1234, 0.25, 0.5672], ["Se", "2e", 0.4063, 0.25, 0.2242], ["Se", "2e", 0.4617, 0.25, 0.906], ["Se", "2e", 0.5809, 0.25, 0.4124], ["Se", "2e", 0.7549, 0.25, 0.5857], ["Se", "2e", 0.7787, 0.25, 0.2517], ["Se", "2e", 0.828, 0.25, 0.0752], ["Se", "2e", 0.8391, 0.25, 0.9251], ["Se", "2e", 0.934, 0.25, 0.7368]], "relaxed_in": "r²SCAN+rVV10", "starting_structure": "a measured one from the Crystallography Open Database"}, "ground_state": {"method": "r²SCAN+rVV10", "program": "dft", "energy_above_hull_meV_per_atom": 0, "magnetic_order": "none"}, "notes_on_the_results": {"notes": ["The plasma frequency is 2.84 eV along b, 0.91 at 2° from a and 0.48 at 2° from the normal to the ab plane, with a root mean square of 1.74.", "The resistivity times λ is 24.5 × 10⁻¹⁶ Ω m² along b, 229 at 2° from a and 721 at 2° from the normal to the ab plane, with a harmonic mean of 64.3."]}, "run_times": {"this_property": ["r²SCAN+rVV10 single point with band energies, 7 runs (24 atoms, 84 k-points): from 24 s (bands at 50 k-points) to 5.2 min (bands at 819 k-points) on 16 vCPUs (AMD EPYC), summing to 19 min.", "BoltzTraP2, band interpolation and Boltzmann transport, 4 runs (24 atoms): from 2 s (7 bands, 50 irreducible k-points) to 4 s (7 bands, 819 irreducible k-points) on 4 vCPUs (AMD EPYC), summing to 11 s.", "Together these used 5.1 vCPU-hours."]}}